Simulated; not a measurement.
{"formula": "Tl3InO3", "space_group": "P2_1/m", "property": "electric field gradients and quadrupole couplings", "method": {"name": "r²SCAN+rVV10", "program": "dft", "known_error": "In our tests on 74 crystals, 83 quadrupole couplings of various elements lay typically 10% from the measured ones, and within 25% four times in five, though small ones can be far off."}, "notes": ["The gradients are for atoms at rest. Vzz is the tensor's principal value of largest size. A coupling is the size of eQVzz/h, for the isotope's tabulated quadrupole moment Q (Stone, IAEA, INDC(NDS)-0833, 2021). A site's number counts its element's sites in the structure's order.", "Spin–orbit coupling is left out, which can move the gradients at and beside Tl and In. In our tests it moved some heavy elements' by next to nothing, and Bi's in Bi₂Se₃ by over half.", "We haven't compared a gradient at Tl1, Tl2 and Tl3 with measurement, so the known error doesn't cover it.", "The remaining notes are on the crystal's structure and ground state.", "The gap of an oxide of Zn, Cd, In or tetravalent Sn in r²SCAN+rVV10 is often half the real one.", "With spin–orbit coupling a gap in r²SCAN+rVV10 is usually too narrow, so it needn't be nearer the real one than the gap without."], "caution": "Some of these results are doubtful; see the notes after them.", "structure": {"cell": {"a": 7.548, "b": 3.365, "c": 10.286, "beta": 91.41}, "sites": [["Tl", "2e", 0.1193, 0.25, 0.3588], ["Tl", "2e", 0.6237, 0.25, 0.8693], ["Tl", "2e", 0.6528, 0.25, 0.3566], ["In", "2e", 0.1186, 0.25, 0.894], ["O", "2e", 0.1112, 0.25, 0.6857], ["O", "2e", 0.0797, 0.25, 0.1045], ["O", "2e", 0.6926, 0.25, 0.0969]], "relaxed_in": "r²SCAN+rVV10", "starting_structure": "a calculated one from the Alexandria database"}, "values": {"sites": {"Tl1": {"Vzz_1e21_V_per_m2": -23.2, "asymmetry": 0.93}, "Tl2": {"Vzz_1e21_V_per_m2": -31.5, "asymmetry": 0.27}, "Tl3": {"Vzz_1e21_V_per_m2": -20.6, "asymmetry": 0.81}, "In": {"Vzz_1e21_V_per_m2": 6.07, "asymmetry": 0.44, "Vzz_axis": "at 82° to its shortest bond (to O)", "isotope": "115In", "quadrupole_coupling_size_MHz": 113, "highest_NQR_line_MHz": 18.6}, "O1": {"Vzz_1e21_V_per_m2": 0.66, "asymmetry": 0.25, "isotope": "17O", "quadrupole_coupling_size_MHz": 0.407, "highest_NQR_line_MHz": 0.121}, "O2": {"Vzz_1e21_V_per_m2": -1.19, "asymmetry": 0.77, "isotope": "17O", "quadrupole_coupling_size_MHz": 0.739, "highest_NQR_line_MHz": 0.203}, "O3": {"Vzz_1e21_V_per_m2": -2.07, "asymmetry": 0.58, "isotope": "17O", "quadrupole_coupling_size_MHz": 1.28, "highest_NQR_line_MHz": 0.364}}}, "ground_state": {"method": "r²SCAN+rVV10", "program": "dft", "energy_above_hull_meV_per_atom": 0, "magnetic_order": "none"}, "notes_on_the_results": {"notes": ["By Löwdin's projections, In's p orbital along the axis of Vzz holds 0.40 electrons, and the two across it 0.41 each on average. These counts move charge from anions to cations, so they compare only between sites with like neighbours, and to about 0.03 electron. In our tests an imbalance of under 0.2 electron followed the gradient poorly.", "Where the asymmetry is near 1, Vzz's sign and axis say little.", "The remaining notes are on the crystal's structure and ground state.", "The crystal's relaxation moved far from the starting structure."]}, "run_times": {"this_property": ["r²SCAN+rVV10 single point with electric field gradients (14 atoms, 144 k-points): 14 s on 16 vCPUs (Intel Xeon).", "r²SCAN+rVV10 single point (14 atoms, 144 k-points): 19 s on 16 vCPUs (Intel Xeon).", "Together these used 8.8 vCPU-minutes."]}}